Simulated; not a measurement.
{"series": "MoOCl4* → MoCl4* + O* on Mo₃Si(110)", "what_changes": "the layer that covers the face", "about": "These values are gathered from the members' own records, and the series may have further members that aren't given here. A pair of members is compared in the methods that have both. The methods disagree on it if two put it in opposite orders, each by more than any stated margin, and it's otherwise too close to tell if one is within that margin. Signs are counted likewise. A percentage is null where the mean size is within the margin. Agreement between methods doesn't show that they're right.", "quantities": [{"quantity": "the top above the free molecule, in eV", "methods_and_checks": ["Plane-wave PAW DFT. rev-vdW-DF2 made the structures and vibrations, from starts that learned potentials proposed, and r²SCAN+rVV10, optB88-vdW and RPBE are single points on those structures. optB88-vdW is close kin to rev-vdW-DF2, so their agreement shows little. RPBE has no dispersion, so it binds large fragments too weakly, to the slab and to each other. A star marks what is adsorbed. Energies are electronic, with no zero-point energy unless they say so. PET-MAD ran with D3 dispersion. A covered cell keeps its whole layer, and no barrier to getting through that is counted. Against 15 barriers of small molecules on Ru, Rh, Ir and NiAl, derived from measurements (three are those of functionals that match molecular beams, one of them RPBE), the mean absolute error was 0.41 eV (46% of the mean size) in rev-vdW-DF2, 0.50 (55%) in r²SCAN+rVV10, 0.35 (39%) in optB88-vdW and 0.16 (18%) in RPBE. On average rev-vdW-DF2 put the 7 from the gas 0.56 eV (77%) too low, the 5 splittings on the surface 0.29 eV (31%) too low and the 3 recombinations 0.28 eV (22%) too high. In rev-vdW-DF2, 29 differences between them of over 0.2 eV (0.87 on average) were 58% off, and 86% had the right sign. So rev-vdW-DF2 missed our pass mark (0.2 eV and 25%, with differences under 50% off and 85% right in sign). RPBE met it. Trends between faces are barely tested. No measured case had a halogen, a precursor or a large ligand, or was on Mo or a silicide. That check is of clean faces. Among spectators only two values were checked, water's binding among O on Ru and CO's barrier to burning among O on Rh (with 0.44 of a layer, against the measured 0.5), and the mean absolute error was 0.18 eV (20% of the mean size) in rev-vdW-DF2, 0.33 (37%) in r²SCAN+rVV10, 0.18 (21%) in optB88-vdW and 0.27 (30%) in RPBE. These are too few for a pass."], "members": [{"member": "none", "rev-vdW-DF2": -3.01, "r²SCAN+rVV10": -3.22, "optB88-vdW": -3.04, "RPBE": -1.19}, {"member": "N(CH3)2*, 4 in the cell, or 3.0 a nm²", "note": "Its own record lists doubts. ", "rev-vdW-DF2": -2.63, "r²SCAN+rVV10": -3.07, "optB88-vdW": -2.78, "RPBE": -0.14}, {"member": "I*, 7 in the cell, or 5.2 a nm²", "note": "Its own record lists doubts. ", "rev-vdW-DF2": -1.01, "r²SCAN+rVV10": -1.15, "optB88-vdW": -1.02, "RPBE": 1.58}, {"member": "CH3*, 8 in the cell, or 5.9 a nm²", "note": "Its own record lists doubts. ", "rev-vdW-DF2": -1.68, "r²SCAN+rVV10": -2.18, "optB88-vdW": -1.7, "RPBE": 1.55}, {"member": "Cl*, 10 in the cell, or 7.4 a nm²", "note": "Its own record lists doubts. ", "rev-vdW-DF2": 0.1, "r²SCAN+rVV10": -0.1, "optB88-vdW": 0.19, "RPBE": 3.24}, {"member": "Si*, 12 in the cell, or 8.9 a nm²", "note": "On the lowest proposed path DFT couldn't converge this step's saddle, so the barrier is only an estimate, which may be too high or too low. Its own record lists doubts.", "rev-vdW-DF2": -0.68, "r²SCAN+rVV10": -1.31, "optB88-vdW": -0.89, "RPBE": 0.17}, {"member": "H*, 20 in the cell, or 14.8 a nm²", "note": "The saddle's mode hardly changes the reacting Mo–O distance, so it's mainly another motion, such as a turn, a slide or an approach to the slab. Its own record lists doubts. ", "rev-vdW-DF2": -2.27, "r²SCAN+rVV10": -2.75, "optB88-vdW": -2.21, "RPBE": -0.21}, {"member": "Mo*, 24 in the cell, or 17.7 a nm²", "note": "Its own record lists doubts.", "rev-vdW-DF2": -7.72, "r²SCAN+rVV10": -8.46, "optB88-vdW": -7.64, "RPBE": -5.7}], "agreement": {"margin": 0.05, "all methods but RPBE": {"on_each_member's_sign": {"agree": 7, "disagree": 1}, "on_each_pair's_order": {"agree": 27, "disagree": 1}}, "all methods": {"on_each_member's_sign": {"agree": 4, "disagree": 4}, "on_each_pair's_order": {"agree": 24, "disagree": 3, "too_close_to_tell": 1}}, "r²SCAN+rVV10 against rev-vdW-DF2": {"on_each_member's_sign": {"agree": 7, "disagree": 1}, "on_each_pair's_order": {"agree": 27, "disagree": 1}, "mean_difference": -0.418, "mean_absolute_difference_as_percent_of_the_mean_size": 17.5, "mean_absolute_difference_in_changes_between_members_as_percent_of_their_mean_size": 10.1}, "optB88-vdW against rev-vdW-DF2": {"on_each_member's_sign": {"agree": 8, "disagree": 0}, "on_each_pair's_order": {"agree": 28, "disagree": 0}, "mean_difference": -0.0238, "mean_absolute_difference_as_percent_of_the_mean_size": 3.4, "mean_absolute_difference_in_changes_between_members_as_percent_of_their_mean_size": 4.9}, "RPBE against rev-vdW-DF2": {"on_each_member's_sign": {"agree": 5, "disagree": 3}, "on_each_pair's_order": {"agree": 24, "disagree": 3, "too_close_to_tell": 1}, "mean_difference": 2.27, "mean_absolute_difference_as_percent_of_the_mean_size": 95.3, "mean_absolute_difference_in_changes_between_members_as_percent_of_their_mean_size": 35.4}}}]}